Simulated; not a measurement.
{"material": "rutile TiO₂ with 2 Sb for Ti and 2 N for O in 8 formula units, in the lowest arrangement found, stress-free", "wanted": "its energy against competing phases", "series": ["rutile TiO₂ with 2 M for Ti and 2 N for O in 8 formula units, in the lowest arrangement found, stress-free: M changes", "rutile TiO₂ with n times 1 Sb for Ti and 1 N for O, in the lowest arrangement found, stress-free: the share changes"], "method": "Plane-wave PAW DFT in VASP 6.6.1 (a patched build, r10), at 0 K and without spin, in a neutral periodic cell, Ti₆Sb₂O₁₄N₂. It has a cutoff of 600 eV, mostly the GW potentials, a correction for Pulay stress, and 16 k-points, moved a quarter of a step off Γ. The learned potential PET-MAD relaxed all 96 distinct arrangements of the added and missing atoms. It then searched for distortions from 222 shaken starts, and PBEsol relaxed its lowest 6 minima and went on from the lowest. The arrangements had two searches, of which the second and longer favoured symmetric ones, and replaced the first only if PBEsol put it 3 meV per formula unit lower. As the cell repeats, its added Sb atoms form endless rows of sites under 4.7 Å apart. Each functional relaxed the atoms and the lattice itself, and went on downhill wherever a vibration at Γ was unstable, alone or with a strain, whose stiffness was taken from the learned potential. So only distortions with this cell's period were tried. Each other phase has its own search and relaxations, in a cell and on a k-mesh of its own. The α-PbO₂-type cell had no test of its vibrations in DFT. HSE06's energies are for the r²SCAN+rVV10 structures, as PBEsol's on a fine k-mesh plus the hybrid's change from it on a coarse one.", "definitions": "A formula unit is that of the undoped host, TiO₂, with its share of any added or missing atoms. Energies have no zero-point or thermal part, and no surfaces. A cell's framework is the bonds of the cations on Ti's sites, up to 1.3 times each one's mean length. The cell counts as its phase while it keeps most of the ideal framework's bonds, gains few others, and keeps roughly its shape, so it may be tilted, distorted, or rebuilt around a dopant. Coordinations are Hoppe's effective ones.", "known_errors": ["Against measurements, where the first method is judged by marks that were set beforehand.", "The enthalpy from undoped rutile to anatase, brookite and α-PbO₂-type TiO₂, in r²SCAN+rVV10, PBEsol, the LDA and HSE06: 3 changes are off by 169%, 287%, 240% and 305% of their mean size (mark 50%); the sign is right in 0, 0, 0 and 0 of 3 (mark 100%). That misses.", "Every method here puts undoped anatase, brookite and α-PbO₂-type TiO₂ below rutile, though all three are measured to lie above it.", "In four cases, finer k-meshes moved these energies by up to 1.5 meV per formula unit (6% of that difference), and HSE06's by up to 4 meV (1% of that one).", "A doped cell is one arrangement, and not an average over them. So the arrangement, and the cell's shape, can decide the sign of a change, and of a trend with the share.", "The learned potential slightly favours polar forms. Of the first 135 cells that were searched again from another seed, two ended lower, by 1 and 4 meV per formula unit. "], "the anatase phase's energy over the rutile one's, in meV per formula unit": {"r²SCAN+rVV10": 64.6, "PBEsol": -6.8, "LDA": 22.6, "HSE06": -26.6, "methods_agree_on_the_sign": "no"}, "the α-PbO₂-type phase's energy over the rutile one's, in meV per formula unit": {"r²SCAN+rVV10": -33.4, "PBEsol": -32.1, "LDA": -40.6, "HSE06": -12.3, "methods_agree_on_the_sign": "yes"}, "changes": {"from": "rutile TiO₂, stress-free", "the anatase phase's energy over the rutile one's, in meV per formula unit": {"r²SCAN+rVV10": 68.9, "PBEsol": 56.0, "LDA": 57.2, "HSE06": 64.7, "methods_agree_on_the_sign": "yes"}, "the α-PbO₂-type phase's energy over the rutile one's, in meV per formula unit": {"r²SCAN+rVV10": -6.8, "PBEsol": -9.7, "LDA": -12.1, "HSE06": -6.1, "methods_agree_on_the_sign": "yes"}}, "each_phase_in_r²SCAN+rVV10": {"rutile": {"space_group": "Imm2", "a_b_c_A": [4.623, 4.623, 3.02], "volume_per_formula_unit_A3": 32.27, "mean_bond_A_and_coordination": {"Ti": [1.963, 5.8], "Sb": [2.014, 6.0]}, "framework's_bonds": {"ideal": 48, "lost": 0, "new": 0}, "largest_shift_from_an_ideal_site_A": 0.13, "HSE06_gap_eV": 2.63}, "anatase": {"space_group": "Pmm2", "a_b_c_A": [3.816, 3.783, 9.882], "volume_per_formula_unit_A3": 35.66, "mean_bond_A_and_coordination": {"Ti": [1.957, 5.9], "Sb": [2.008, 5.9]}, "framework's_bonds": {"ideal": 48, "lost": 0, "new": 0}, "largest_shift_from_an_ideal_site_A": 0.17, "HSE06_gap_eV": 2.82}, "α-PbO₂-type": {"space_group": "Pc", "a_b_c_A": [4.58, 5.549, 4.975], "volume_per_formula_unit_A3": 31.61, "mean_bond_A_and_coordination": {"Sb": [2.014, 6.0], "Ti": [1.951, 5.5]}, "framework's_bonds": {"ideal": 48, "lost": 0, "new": 0}, "largest_shift_from_an_ideal_site_A": 0.12, "HSE06_gap_eV": 2.99}}, "run_times": ["a search with the learned potential PET-MAD, 3 runs (24 atoms): 92 to 166 s each on 16 vCPUs (AMD EPYC, Intel Xeon).", "a search with the learned potential PET-MAD, 3 runs (24 atoms): 108 to 199 s each on 32 vCPUs (AMD EPYC, Intel Xeon).", "PBEsol relaxation in VASP, 22 runs (24 atoms): 64 to 603 s each on 16 vCPUs (AMD EPYC, Intel Xeon).", "PBEsol forces on displaced atoms in VASP, 10 runs (24 atoms): 736 to 1,319 s each on 16 vCPUs (AMD EPYC, Intel Xeon).", "r²SCAN+rVV10 relaxation in VASP, 5 runs (24 atoms): 312 to 1,795 s each on 16 vCPUs (AMD EPYC, Intel Xeon).", "PBEsol permittivity and Born charges by perturbation theory in VASP, 3 runs (24 atoms): 1,238 to 2,000 s each on 16 vCPUs (AMD EPYC, Intel Xeon).", "r²SCAN+rVV10 forces on displaced atoms in VASP, 8 runs (24 atoms): 472 to 1,106 s each on 16 vCPUs (AMD EPYC, Intel Xeon).", "r²SCAN+rVV10 relaxation under constant forces in VASP, 3 runs (24 atoms): 1,029 to 1,679 s each on 16 vCPUs (AMD EPYC).", "r²SCAN+rVV10 levels on a fine mesh in VASP (24 atoms): 444 s on 16 vCPUs (AMD EPYC).", "PBEsol relaxation under constant forces in VASP, 2 runs (24 atoms): 739 to 773 s each on 16 vCPUs (AMD EPYC, Intel Xeon).", "PBEsol levels on a fine mesh in VASP, 4 runs (24 atoms): 222 to 348 s each on 16 vCPUs (AMD EPYC, Intel Xeon).", "LDA relaxation in VASP, 3 runs (24 atoms): 133 to 431 s each on 16 vCPUs (AMD EPYC, Intel Xeon).", "LDA forces on displaced atoms in VASP, 2 runs (24 atoms): 365 to 851 s each on 16 vCPUs (AMD EPYC, Intel Xeon).", "LDA permittivity and Born charges by perturbation theory in VASP (24 atoms): 1,688 s on 16 vCPUs (AMD EPYC).", "LDA relaxation under constant forces in VASP (24 atoms): 489 s on 16 vCPUs (AMD EPYC).", "LDA levels on a fine mesh in VASP (24 atoms): 238 s on 16 vCPUs (AMD EPYC).", "HSE06 single point in VASP, 3 runs (24 atoms): 691 to 873 s each on 32 vCPUs (AMD EPYC, Intel Xeon).", "dielectric-dependent hybrid single point in VASP (24 atoms): 627 s on 32 vCPUs (Intel Xeon)."]}